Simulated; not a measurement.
{"formula": "NaCaPaS4", "space_group": "Imma", "property": "effective masses", "method": {"name": "r²SCAN+rVV10 without spin–orbit coupling or phonons, as the bare bands' conductivity masses, averaged over each edge's carriers at 300 K", "program": "The DFT code and BoltzTraP2 26.3.1"}, "notes": ["A carrier's mass is the harmonic mean over directions.", "The distance to the next band is the least at one k-point, among the states within 0.1 eV of the edge.", "Values are capped at 50 mₑ. A heavier mass is only rough, and the interpolation's noise can make it far too light.", "In reality an actinide's 5f bands are much changed by spin–orbit coupling and by correlation, which are left out, so the figures for any edge that is made of them are only a rough guide.", "Coordinates of k are in the reciprocal axes of the conventional cell.", "The remaining notes are on the crystal's structure and ground state.", "Few compounds of Pa have been made, so a missing competing phase is likelier than usual.", "The gap in r²SCAN+rVV10 is typically 20 to 30% too narrow, by our tests.", "With spin–orbit coupling a gap in r²SCAN+rVV10 is usually too narrow, so it needn't be nearer the real one than the gap without."], "caution": "Some of these results are doubtful; see the notes after them.", "values": {"electron_mass_mₑ": 6.9, "electron_masses_by_direction_mₑ": {"along b": 2.8, "along a": 14, "along c": "over 50"}, "electron_density_of_states_mass_mₑ": 10, "effective_density_of_conduction_states_at_300_K_per_cm3": 8.1e+20, "conduction_bottom_at": "Γ", "distance_to_the_next_conduction_band_eV": 0.02, "hole_mass_mₑ": 1.6, "hole_masses_by_direction_mₑ": {"along a": 1.0, "along b": 2.1, "along c": 2.7}, "hole_density_of_states_mass_mₑ": 1.7, "effective_density_of_valence_states_at_300_K_per_cm3": 5.7e+19, "valence_top_at": "zone-boundary point k = (0, 0, 1)", "distance_to_the_next_valence_band_eV": 0.36}, "structure": {"cell": {"a": 8.107, "b": 8.252, "c": 11.354}, "sites": [["Na", "4e", 0, 0.25, 0.6378], ["Ca", "4c", 0.25, 0.25, 0.25], ["Pa", "4a", 0, 0, 0], ["S", "8h", 0, 0.0181, 0.2262], ["S", "8i", 0.2152, 0.25, 0.0001]], "relaxed_in": "r²SCAN+rVV10", "starting_structure": "a calculated one from the Alexandria database"}, "ground_state": {"method": "r²SCAN+rVV10", "program": "dft", "energy_above_hull_meV_per_atom": 55, "magnetic_order": "none"}, "notes_on_the_results": {"notes": ["The conduction band comes within 0.02 eV of its bottom at the zone-boundary point k = (0, 0, 1) too.", "Electrons, whose edge lies at Γ: 2.80 mₑ along b, 13.9 along a and 290 along c, with a harmonic mean of 6.93. Their band comes within 0.02 eV of that edge at the zone-boundary point k = (0, 0, 1), where the gap counts as direct. Their density-of-states mass, with all bands and valleys, is 10.1 mₑ. At the edge's own wavevector, the next band lies 0.10 eV higher. Among the states within 0.1 eV of the edge, that vertical distance falls to about 0.02 eV."], "on_the_method": {"known_error": "We have no test on bands as narrow as its electrons', whose masses depend strongly on the functional, and whose real carriers often hop as small polarons."}}, "run_times": {"this_property": ["r²SCAN+rVV10 single point with band energies, 6 runs (14 atoms, 3×3×3 k-mesh): from 8 s (bands at 27 k-points) to 18 s (bands at 253 k-points) on 16 vCPUs, summing to 75 s.", "BoltzTraP2, band interpolation and Boltzmann transport (14 atoms, 11 bands, 502 irreducible k-points): 17 s on 4 vCPUs (AMD EPYC).", "Together these used 21 vCPU-minutes."]}}